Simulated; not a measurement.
{"formula": "Pa3Rh3Sb4", "space_group": "I-43d", "property": "point defect", "of": {"defect": "As on Sb's site"}, "method": {"name": "r²SCAN supercell at one k-point, searched from several starting structures in PBEsol, corrected for its size, and set against HSE06's band edges", "program": "VASP 6.6.1, with our DFT code for the band edges and the permittivity, and pydefect 0.10.1 for the correction"}, "notes": ["An electron that might trap itself beside it wasn't sought. Only the nearest neighbours are listed, so longer bonds may be left out.", "The remaining notes are on the crystal's structure and ground state.", "Few compounds of Pa have been made, so a missing competing phase is likelier than usual."], "caution": "Some of these results are doubtful; see the notes after them.", "structure": {"cell": {"a": 9.608}, "sites": [["Pa", "12a", 0.375, 0, 0.25], ["Rh", "12b", 0.875, 0, 0.25], ["Sb", "16c", 0.0854, 0.0854, 0.0854]], "relaxed_in": "r²SCAN", "starting_structure": "a calculated one from the Alexandria database"}, "values": {"host_band_gap_eV": 0.91, "stable_charges": [0], "transition_levels": [], "formation_energy_with_fermi_level_at_valence_band_top_eV": {"0": 0.17}, "formation_energy_with_fermi_level_in_mid_gap_eV": 0.17, "growth_for_these_energies": {"favours_the_defect": "most", "chemical_potentials_from_elements_at_0_K_eV": {"As": -0.7, "Sb": -0.29}, "in_equilibrium_with": ["solid Pa₃Rh₃As₄ from Alexandria"]}}, "ground_state": {"method": "r²SCAN", "program": "our DFT code", "energy_above_hull_meV_per_atom": 0, "magnetic_order": "none"}, "notes_on_the_results": {"notes": ["Charges from +2 to −2 were calculated, in a supercell of 60 atoms whose images lie 9.6 Å apart. There, at one mean-value k-point, away from Γ, VASP relaxed 15 defect structures with PBEsol, and then, with r²SCAN, the best at each charge that the defect held. A relaxation stops, often at its first step in the second functional, once it is predicted to gain under 4 meV more in the first or 8 meV in the second, and that gain is counted. One that runs out of steps may have up to 50 meV left. The size correction (after Kumagai and Oba) uses a static permittivity of 54.", "Aligned by the mean electrostatic potential, HSE06's valence-band top lies 0.24 eV below r²SCAN's, and its conduction-band bottom 0.20 eV above r²SCAN's, whose gap is 0.47 eV with the supercell's settings. These values leave out spin–orbit coupling, which narrows the ground state's gap by 0.08 eV. Unless it is said below, a deep level stays put while those edges move, so its depth changes by that edge's shift.", "The defect is neutral at every Fermi level, with no level in the gap.", "At a charge of 0, it has 3 Rh at 2.59 Å, where Sb had 3 Rh at 2.69 Å.", "Much of the conduction-band bottom lies on Pa, whose 5f levels r²SCAN misplaces, so the defect's levels are less sure than usual.", "The remaining notes are on the crystal's structure and ground state.", "The ground state's band edges weren't searched for again with spin–orbit coupling, so its gap with that may be too wide.", "In r²SCAN, a gap as narrow as this crystal's is often half the real one, or less."], "on_the_method": {"known_error": "This sort of defect wasn't checked systematically, but donors' levels deeper than 0.1 eV were 0.4 eV from measured ones on average, and anion vacancies' 0.6 eV; formation energies were 0.5 eV off for Schottky and Frenkel pairs, nearly all in halides, and a like calculation of neutral oxygen vacancies was 0.8 eV off."}}, "run_times": {"this_property": ["Our DFT code, r²SCAN single point (20 atoms, 3×3×3 k-mesh): 23 s on 4 vCPUs (Intel Xeon).", "Our DFT code, HSE06 single point with band energies (20 atoms, 32 k-points, bands at 3 k-points): 2.8 min on 16 vCPUs (AMD EPYC).", "Our DFT code, r²SCAN single point with band energies (20 atoms, 4×4×4 k-mesh, bands at 4 k-points): 54 s on 4 vCPUs (Intel Xeon).", "Our DFT code, r²SCAN DFPT Γ-point phonons, permittivity and Born charges with their ground state (20 atoms, 5×5×5 k-mesh, 8×8×8 k-mesh for the field's response in a reduced basis): 22 min on 32 vCPUs (Intel Xeon).", "pydefect, finite-size charge corrections, 12 runs: 2 to 3 s each on 4 vCPUs (AMD EPYC), summing to 27 s.", "Its runs, timed or not, include those on the perfect crystal, and any on an element, but not those behind its hull of competing phases."]}}